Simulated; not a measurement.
{"formula": "ZrO2", "space_group": "P2_1/c", "property": "a dopant's or impurity's charge states, levels and formation energy", "of": {"defect": "interstitial Cr"}, "series": ["Guests between the atoms in ZrO2 (P2_1/c)", "Cr between the atoms in different crystals"], "results": {"r²SCAN": {"method": {"name": "r²SCAN supercell at one k-point, searched from several starting structures in PBEsol, corrected for its size, and set against HSE06's band edges, with the energies of the states that are stable or nearly so from a larger supercell of 144 atoms", "program": "VASP 6.6.1 for the supercells and the alignment of the band edges, and our DFT code for the host's permittivities, gap in HSE06 and competing phases, with our own scripts for the search, the relaxations and the size correction", "known_error": "As it's run here, against 10 measured levels of interstitials (all in Si or Ge), this method was 0.08 eV off on average, or 7% of the gap (18% at worst), where guessing mid-gap is 27% off. Any that it didn't find in the gap (2) count as at its edge. That passed our mark. The tests of the method as it's run here weren't blind: the calculation, and our rules for which values count, were refined after results on those cases had been seen, though nothing was fitted to them. Formation energies were checked only for 8 interstitial 3d metals in Si, and were 0.43 eV (16%) from measured ones on average, and mostly too low.", "formation_energies": "They are VASP's, all lowered by 0.06 eV, which is our DFT code's difference from it on single points at a charge of +2, each with its own elements. That is because VASP's PAW files here are lighter."}, "values": {"host_band_gap_in_HSE06_eV": 5.21, "stable_charges": [5, 4, 3, 2, 1, 0, -1, -2], "further_charges_may_be_stable": true, "transition_levels": [{"charges": "+5/+4", "above_valence_band_eV": 0.41, "below_conduction_band_eV": 4.8}, {"charges": "+4/+3", "above_valence_band_eV": 1.12, "below_conduction_band_eV": 4.09}, {"charges": "+3/+2", "above_valence_band_eV": 2.38, "below_conduction_band_eV": 2.83}, {"charges": "+2/+1", "above_valence_band_eV": 3.54, "below_conduction_band_eV": 1.67}, {"charges": "+1/0", "above_valence_band_eV": 4.64, "below_conduction_band_eV": 0.56}, {"charges": "0/-1", "above_valence_band_eV": 4.83, "below_conduction_band_eV": 0.38}, {"charges": "-1/-2", "above_valence_band_eV": 5.17, "below_conduction_band_eV": 0.03}], "formation_energy_with_fermi_level_at_valence_band_top_eV": {"+6": -8.39, "+5": -8.48, "+4": -8.07, "+3": -6.95, "+2": -4.58, "+1": -1.04, "0": 3.6, "-1": 8.44, "-2": 13.61}, "formation_energy_with_fermi_level_in_mid_gap_eV": 0.63, "growth_for_these_energies": {"favours_the_defect": "most", "chemical_potentials_from_elements_at_0_K_eV": {"Cr": 0.0}, "in_equilibrium_with": ["elemental Cr"]}, "unpaired_electrons": {"+5": 1, "+4": 2, "+3": 3, "+2": 4, "+1": 3, "0": 2, "-1": null, "-2": 2}, "capture_of_a_carrier": {"charge_before": 3, "captures": "electron", "zero_phonon_line_eV": 2.83, "relaxation_energy_eV": 1.35, "mean_phonon_energy_meV": 50, "huang_rhys_factor": 27.3, "classical_barrier_to_nonradiative_capture_eV": 0.4, "emission_peak_if_radiative_eV": 1.48, "emission_width_at_300_K_eV": 0.71}}, "bader_charges": {"method": "Bader's partition of r²SCAN's density in our DFT code, on VASP's structures and spins, in units of e. They are usually much smaller than formal charges.", "by_the_cell's_charge": {"+5": {"guest": 2.08, "nearest_neighbours": [{"element": "O", "count": 5, "mean_charge": -1.15, "in_the_perfect_crystal": -1.33}]}, "+4": {"guest": 1.93, "nearest_neighbours": [{"element": "O", "count": 5, "mean_charge": -1.23, "in_the_perfect_crystal": -1.33}]}, "+3": {"guest": 1.74, "nearest_neighbours": [{"element": "O", "count": 5, "mean_charge": -1.31, "in_the_perfect_crystal": -1.33}]}, "+2": {"guest": 1.39, "nearest_neighbours": [{"element": "O", "count": 4, "mean_charge": -1.33, "in_the_perfect_crystal": -1.32}]}, "+1": {"guest": 1.13, "nearest_neighbours": [{"element": "O", "count": 4, "mean_charge": -1.34, "in_the_perfect_crystal": -1.32}]}, "0": {"guest": 0.97, "nearest_neighbours": [{"element": "O", "count": 5, "mean_charge": -1.35, "in_the_perfect_crystal": -1.33}]}, "−1": {"guest": 0.89, "nearest_neighbours": [{"element": "O", "count": 5, "mean_charge": -1.36, "in_the_perfect_crystal": -1.33}]}, "−2": {"guest": 0.56, "nearest_neighbours": [{"element": "O", "count": 4, "mean_charge": -1.37, "in_the_perfect_crystal": -1.34}]}}}, "second_code": {"method": "Our DFT code repeated the stable states in r²SCAN as single points on VASP's structures and spins, with its own PAW files and its own energies of the elements. It then searched each for a lower electronic state, with the spin free and the atoms held. The structures, the band edges, any change in a larger supercell and any hydrogen-like estimate are taken from the first calculation, so those aren't checked.", "levels_above_valence_band": {"(+5/+4)": {"VASP_eV": 0.41, "dft_eV": 0.43, "difference_as_percent_of_the_gap": 0.4}, "(+4/+3)": {"VASP_eV": 1.12, "dft_eV": 1.14, "difference_as_percent_of_the_gap": 0.4}, "(+3/+2)": {"VASP_eV": 2.38, "dft_eV": 2.41, "difference_as_percent_of_the_gap": 0.7}, "(+2/+1)": {"VASP_eV": 3.54, "dft_eV": 3.54, "difference_as_percent_of_the_gap": 0.1}, "(+1/0)": {"VASP_eV": 4.64, "dft_eV": 4.66, "difference_as_percent_of_the_gap": 0.2}, "(0/−1)": {"VASP_eV": 4.83, "dft_eV": 4.84, "difference_as_percent_of_the_gap": 0.1}, "(−1/−2)": {"VASP_eV": 5.17, "dft_eV": 5.18, "difference_as_percent_of_the_gap": 0.0}}, "formation_energy_from_the_elements_in_mid_gap": {"VASP_eV": 0.68, "dft_eV": 0.63, "difference_as_percent": -8.2}, "search_by_charge": {"+5": "It found no state more than 0.05 eV lower.", "+4": "It found no state more than 0.05 eV lower.", "+3": "It found no state more than 0.05 eV lower.", "+2": "It found no state more than 0.05 eV lower.", "+1": "It found no state more than 0.05 eV lower.", "0": "It found no state more than 0.05 eV lower.", "−1": "It found no state more than 0.05 eV lower.", "−2": "It found no state more than 0.05 eV lower."}}}, "HSE06": {"method": {"name": "HSE06 supercell at one k-point, with the atoms relaxed from where r²SCAN left them after a search in PBEsol, and corrected for its size, with r²SCAN's changes of energy in a larger supercell of 144 atoms", "program": "Our DFT code, after the semilocal runs in VASP 6.6.1, with our own scripts for the search, the relaxations and the size correction", "known_error": "As it's run here, against 9 measured levels of interstitials (all in Si or Ge), this method was 0.13 eV off on average, or 12% of the gap (28% at worst), where guessing mid-gap is 26% off. Any that it didn't find in the gap (2) count as at its edge. That missed our pass mark, since it lacked over a fifth of the levels. It gave no value for 1 more. The tests of the method as it's run here weren't blind: the calculation, and our rules for which values count, were refined after results on those cases had been seen, though nothing was fitted to them."}, "values": {"host_band_gap_eV": 5.29, "stable_charges": [4, 3, 2, 1, 0, -1], "transition_levels": [{"charges": "+4/+3", "above_valence_band_eV": 0.79, "below_conduction_band_eV": 4.5}, {"charges": "+3/+2", "above_valence_band_eV": 2.23, "below_conduction_band_eV": 3.06}, {"charges": "+2/+1", "above_valence_band_eV": 3.78, "below_conduction_band_eV": 1.51}, {"charges": "+1/0", "above_valence_band_eV": 4.83, "below_conduction_band_eV": 0.45}, {"charges": "0/-1", "above_valence_band_eV": 5.0, "below_conduction_band_eV": 0.29}], "capture_of_a_carrier": {"charge_before": 3, "captures": "electron", "zero_phonon_line_eV": 3.06, "relaxation_energy_eV": 1.56, "mean_phonon_energy_meV": 55, "huang_rhys_factor": 28.3, "classical_barrier_to_nonradiative_capture_eV": 0.36, "emission_peak_if_radiative_eV": 1.49, "emission_width_at_300_K_eV": 0.78}, "further_charges_may_be_stable": true}}, "DD-RSH-CAM": {"method": {"name": "DD-RSH-CAM supercell at one k-point, with the atoms relaxed from where r²SCAN left them after a search in PBEsol, and corrected for its size, with r²SCAN's changes of energy in a larger supercell of 144 atoms", "program": "Our DFT code, after the semilocal runs in VASP 6.6.1, with our own scripts for the search, the relaxations and the size correction", "known_error": "As it's run here, against 9 measured levels of interstitials (all in Si or Ge), this method was 0.23 eV off on average, or 20% of the gap (54% at worst), and mostly too high, where guessing mid-gap is 26% off. Any that it didn't find in the gap (2) count as at its edge. That missed our pass mark, since it lacked over a fifth of the levels. It gave no value for 1 more. The tests of the method as it's run here weren't blind: the calculation, and our rules for which values count, were refined after results on those cases had been seen, though nothing was fitted to them."}, "values": {"host_band_gap_eV": 6.33, "stable_charges": [4, 3, 2, 1, 0, -1], "transition_levels": [{"charges": "+4/+3", "above_valence_band_eV": 0.85, "below_conduction_band_eV": 5.48}, {"charges": "+3/+2", "above_valence_band_eV": 2.82, "below_conduction_band_eV": 3.51}, {"charges": "+2/+1", "above_valence_band_eV": 4.83, "below_conduction_band_eV": 1.5}, {"charges": "+1/0", "above_valence_band_eV": 5.61, "below_conduction_band_eV": 0.72}, {"charges": "0/-1", "above_valence_band_eV": 5.74, "below_conduction_band_eV": 0.59}], "capture_of_a_carrier": {"charge_before": 3, "captures": "electron", "zero_phonon_line_eV": 3.51, "relaxation_energy_eV": 1.69, "mean_phonon_energy_meV": 58, "huang_rhys_factor": 29.2, "classical_barrier_to_nonradiative_capture_eV": 0.49, "emission_peak_if_radiative_eV": 1.82, "emission_width_at_300_K_eV": 0.82}, "further_charges_may_be_stable": true}}}, "agreement": "The functionals r²SCAN, HSE06 and DD-RSH-CAM agree that this defect can turn positive (a donor level) or negative (an acceptor level), but not on its charges: in r²SCAN it is stable at a charge of +5, +4, +3, +2, +1, 0, −1 and −2; in HSE06 and DD-RSH-CAM at +4, +3, +2, +1, 0 and −1. A level counts here however deep it is, and needn't dope the crystal. Further charges may be stable in each. Of the levels that can be compared, (+4/+3) differs most: r²SCAN, HSE06 and DD-RSH-CAM put it 21%, 15% and 13% of the way up their gaps, and differ by 8% of the gap. These results aren't independent: the hybrids start from r²SCAN's structures and spins, or from each other's, and try no other charge, and r²SCAN takes HSE06's band edges.", "formation_energy_from_the_elements_in_mid_gap": {"about": "The guest comes from its element at 0 K, and any atom that it replaces returns to its own, so no compound limits their chemical potentials. The Fermi level is in the middle of HSE06's gap, and each method has its own lowest charge there. The elements have r²SCAN's structures and magnetic orders in each method, but for weak moments and moves worth under 0.05 eV, and any change that r²SCAN found in a larger supercell is added in each. Unless it's noted otherwise, the r²SCAN and rev-vdW-DF2 values are VASP's, shifted by our DFT code's difference from it on single points in r²SCAN. The HSE06 value comes from the same code and supercells as its levels, with no dispersion forces. The rev-vdW-DF2 value comes from single points in VASP on r²SCAN's structures and spins, at each charge within 0.5 eV of the lowest in r²SCAN. HSE06's and rev-vdW-DF2's formation energies haven't been checked against measurements. HSE06's value rests on elemental Cr, and a hybrid is poorly suited to a magnetic metal.", "r²SCAN": {"program": "VASP, shifted towards our DFT code", "charge": 2, "energy_eV": 0.63}, "HSE06": {"program": "our DFT code", "charge": 2, "energy_eV": 0.27, "by_charge_with_fermi_level_at_valence_band_top_eV": {"+4": -8.04, "+3": -7.25, "+2": -5.02, "+1": -1.24, "0": 3.59, "−1": 8.59}}, "rev-vdW-DF2": {"program": "VASP, shifted towards our DFT code", "charge": 2, "energy_eV": 1.28}, "agreement": {"on_the_sign": "they agree", "spread_eV": 1.01, "spread_as_percent_of_the_mean_size": 139}}, "explaining_quantities": {"about": "These are for the first supercell, and the charges that came out stable, except those whose energy is only an estimate. Each functional relaxes from the last one's structure, and stops once it's predicted to gain under 8 meV more (16 in r²SCAN, after its first step), so distances may be a few hundredths of an Å off its own minimum, or still the last one's. One k-point can split bonds that should be equal, by as much as 6% for a soft centre in a narrow gap, and so a splitting of that size doesn't show a real distortion. A guest's move off its site may be false too. Orbitals are Kohn–Sham ones at the supercell's one k-point, which misses the band edges, and count from that functional's own valence-band top with no correction for the cell's charge, so they aren't transition levels. The nearest atoms needn't all be bonded.", "host_band_edges_on_r²SCAN's_structure_with_the_mean_potentials_aligned": {"r²SCAN": {"valence_band_top_eV": 0.0, "conduction_band_bottom_eV": 4.15}, "HSE06": {"valence_band_top_eV": -0.7, "conduction_band_bottom_eV": 4.51}}, "host_static_permittivity_in_r²SCAN_principal_values": [16.5, 21.0, 22.8], "r²SCAN": {"moments_and_shares": "within VASP's atomic spheres", "by_charge": {"+5": {"nearest_atoms_Å": {"O": [1.73, 1.74, 1.8, 1.81, 1.91]}, "largest_move_of_a_host_atom_Å": 0.58, "the_cell's_moment_μB": 1, "moment_on_the_guest_μB": 0.95, "highest_filled_orbital": {"eV": -0.14, "percent_on_the_guest": 37}, "lowest_empty_orbital": {"eV": 0.75, "percent_on_the_guest": 68}}, "+4": {"nearest_atoms_Å": {"O": [1.8, 1.8, 1.83, 1.85, 1.96]}, "largest_move_of_a_host_atom_Å": 0.5, "the_cell's_moment_μB": 2, "moment_on_the_guest_μB": 1.75, "highest_filled_orbital": {"eV": 0.37, "percent_on_the_guest": 62}, "lowest_empty_orbital": {"eV": 1.41, "percent_on_the_guest": 70}}, "+3": {"no_atom_moved_in_this_functional": true, "nearest_atoms_Å": {"O": [1.9, 1.91, 1.92, 1.93, 2.05]}, "largest_move_of_a_host_atom_Å": 0.47, "the_cell's_moment_μB": 3, "moment_on_the_guest_μB": 2.49, "highest_filled_orbital": {"eV": 0.78, "percent_on_the_guest": 69}, "lowest_empty_orbital": {"eV": 2.7, "percent_on_the_guest": 72}}, "+2": {"nearest_atoms_Å": {"O": [1.92, 1.93, 1.96, 1.98, 2.37]}, "largest_move_of_a_host_atom_Å": 0.34, "the_cell's_moment_μB": 4, "moment_on_the_guest_μB": 3.1, "highest_filled_orbital": {"eV": 1.71, "percent_on_the_guest": 78}, "lowest_empty_orbital": {"eV": 3.44, "percent_on_the_guest": 40}}, "+1": {"nearest_atoms_Å": {"O": [1.96, 1.97, 1.98, 1.99]}, "largest_move_of_a_host_atom_Å": 0.25, "the_cell's_moment_μB": 3, "moment_on_the_guest_μB": 2.52, "highest_filled_orbital": {"eV": 2.77, "percent_on_the_guest": 49}, "lowest_empty_orbital": {"eV": 4.19, "percent_on_the_guest": 10}}, "0": {"nearest_atoms_Å": {"O": [2.0, 2.0, 2.01, 2.04, 2.43], "Zr": [2.48]}, "largest_move_of_a_host_atom_Å": 0.26, "the_cell's_moment_μB": 2, "moment_on_the_guest_μB": 2.23, "highest_filled_orbital": {"eV": 3.46, "percent_on_the_guest": 25}, "lowest_empty_orbital": {"eV": 4.19, "percent_on_the_guest": 6}}, "-1": {"is_settled": false, "nearest_atoms_Å": {"O": [2.01, 2.01, 2.06, 2.07, 2.21], "Zr": [2.47]}, "largest_move_of_a_host_atom_Å": 0.28, "the_cell's_moment_μB": 1, "moment_on_the_guest_μB": 1.94, "highest_filled_orbital": {"eV": 3.74, "percent_on_the_guest": 15}, "lowest_empty_orbital": {"eV": 4.3, "percent_on_the_guest": 2}}, "-2": {"nearest_atoms_Å": {"O": [1.92, 2.0, 2.07, 2.32]}, "largest_move_of_a_host_atom_Å": 0.3, "the_cell's_moment_μB": 2, "moment_on_the_guest_μB": 2.07, "highest_filled_orbital": {"eV": 3.63, "percent_on_the_guest": 43}, "lowest_empty_orbital": {"eV": 4.31, "percent_on_the_guest": 2}}}}, "HSE06": {"moments_and_shares": "Hirshfeld's and Voronoi's, in our DFT code", "by_charge": {"+4": {"nearest_atoms_Å": {"O": [1.78, 1.79, 1.81, 1.83, 1.96]}, "largest_move_of_a_host_atom_Å": 0.52, "the_cell's_moment_μB": 2, "moment_on_the_guest_μB": 1.77, "highest_filled_orbital": {"eV": -0.13, "percent_on_the_guest": 23}, "lowest_empty_orbital": {"eV": 2.91, "percent_on_the_guest": 64}}, "+3": {"nearest_atoms_Å": {"O": [1.91, 1.9, 1.91, 1.92, 2.04]}, "largest_move_of_a_host_atom_Å": 0.49, "the_cell's_moment_μB": 3, "moment_on_the_guest_μB": 2.6, "highest_filled_orbital": {"eV": 0.27, "percent_on_the_guest": 49}, "lowest_empty_orbital": {"eV": 4.15, "percent_on_the_guest": 62}}, "+2": {"nearest_atoms_Å": {"O": [1.93, 1.94, 1.97, 1.97]}, "largest_move_of_a_host_atom_Å": 0.35, "the_cell's_moment_μB": 4, "moment_on_the_guest_μB": 3.35, "highest_filled_orbital": {"eV": 1.36, "percent_on_the_guest": 70}, "lowest_empty_orbital": {"eV": 4.77, "percent_on_the_guest": 28}}, "+1": {"nearest_atoms_Å": {"O": [1.97, 1.98, 1.98, 1.99]}, "largest_move_of_a_host_atom_Å": 0.24, "the_cell's_moment_μB": 3, "moment_on_the_guest_μB": 2.75, "highest_filled_orbital": {"eV": 3.29, "percent_on_the_guest": 47}, "lowest_empty_orbital": {"eV": 5.35, "percent_on_the_guest": 4}}, "0": {"nearest_atoms_Å": {"O": [1.99, 1.99, 2.0, 2.0]}, "largest_move_of_a_host_atom_Å": 0.23, "the_cell's_moment_μB": 2, "moment_on_the_guest_μB": 2.57, "highest_filled_orbital": {"eV": 4.14, "percent_on_the_guest": 16}, "lowest_empty_orbital": {"eV": 5.35, "percent_on_the_guest": 5}}, "-1": {"nearest_atoms_Å": {"O": [2.0, 2.01, 2.01, 2.03], "Zr": [2.48]}, "largest_move_of_a_host_atom_Å": 0.25, "the_cell's_moment_μB": 1, "moment_on_the_guest_μB": 2.43, "highest_filled_orbital": {"eV": 4.39, "percent_on_the_guest": 9}, "lowest_empty_orbital": {"eV": 5.37, "percent_on_the_guest": 5}}}}, "DD-RSH-CAM": {"moments_and_shares": "Hirshfeld's and Voronoi's, in our DFT code", "by_charge": {"+4": {"nearest_atoms_Å": {"O": [1.79, 1.79, 1.8, 1.81, 1.95]}, "largest_move_of_a_host_atom_Å": 0.55, "the_cell's_moment_μB": 2, "moment_on_the_guest_μB": 1.86, "highest_filled_orbital": {"eV": -0.17, "percent_on_the_guest": 0}, "lowest_empty_orbital": {"eV": 4.1, "percent_on_the_guest": 66}}, "+3": {"nearest_atoms_Å": {"O": [1.89, 1.9, 1.91, 1.91, 2.03]}, "largest_move_of_a_host_atom_Å": 0.52, "the_cell's_moment_μB": 3, "moment_on_the_guest_μB": 2.68, "highest_filled_orbital": {"eV": -0.13, "percent_on_the_guest": 3}, "lowest_empty_orbital": {"eV": 5.58, "percent_on_the_guest": 54}}, "+2": {"nearest_atoms_Å": {"O": [1.94, 1.94, 1.96, 1.97]}, "largest_move_of_a_host_atom_Å": 0.34, "the_cell's_moment_μB": 4, "moment_on_the_guest_μB": 3.44, "highest_filled_orbital": {"eV": 0.9, "percent_on_the_guest": 66}, "lowest_empty_orbital": {"eV": 5.98, "percent_on_the_guest": 20}}, "+1": {"nearest_atoms_Å": {"O": [1.97, 1.97, 1.97, 1.98]}, "largest_move_of_a_host_atom_Å": 0.24, "the_cell's_moment_μB": 3, "moment_on_the_guest_μB": 3.0, "highest_filled_orbital": {"eV": 4.09, "percent_on_the_guest": 36}, "lowest_empty_orbital": {"eV": 6.3, "percent_on_the_guest": 4}}, "0": {"nearest_atoms_Å": {"O": [1.97, 1.98, 1.99, 2.0]}, "largest_move_of_a_host_atom_Å": 0.25, "the_cell's_moment_μB": 2, "moment_on_the_guest_μB": 2.92, "highest_filled_orbital": {"eV": 4.7, "percent_on_the_guest": 10}, "lowest_empty_orbital": {"eV": 6.32, "percent_on_the_guest": 4}}, "-1": {"nearest_atoms_Å": {"O": [1.99, 1.99, 1.99, 2.01]}, "largest_move_of_a_host_atom_Å": 0.3, "the_cell's_moment_μB": 1, "moment_on_the_guest_μB": 2.94, "highest_filled_orbital": {"eV": 4.9, "percent_on_the_guest": 10}, "lowest_empty_orbital": {"eV": 6.47, "percent_on_the_guest": 0}}}}}, "structure": {"host": {"relaxed_in": "r²SCAN", "relaxed_by": "our DFT code", "cell": {"a": 5.153, "b": 5.225, "c": 5.33, "beta": 99.41}, "sites": [["Zr", "4e", 0.2239, 0.0421, 0.2903], ["O", "4e", 0.0504, 0.7427, 0.5221], ["O", "4e", 0.4311, 0.167, 0.6554]], "starting_structure": "a measured one from the Crystallography Open Database"}, "defect_in_r²SCAN": {"supercell_vectors_Å": [[6.014, -5.225, -5.27], [6.014, 5.225, -5.27], [3.43, 0.0, 10.51]], "the_16_nearest_atoms_from_the_guest_by_charge_Å": {"+5": [["O", -0.44, 0.5, -1.6], ["O", -0.16, -0.9, 1.48], ["O", 1.62, 0.77, -0.05], ["O", -0.75, 1.45, 0.78], ["O", 0.3, -1.7, -0.82], ["Zr", 1.82, -0.54, -1.85], ["Zr", -2.28, 0.04, 1.62], ["O", -2.53, -1.38, 0.06], ["Zr", -1.61, 2.36, -1.18], ["O", 2.71, -1.53, -0.03], ["Zr", 1.06, 2.71, 1.12], ["Zr", 1.14, -2.71, 1.02], ["O", 1.65, 1.18, 2.5], ["O", -3.1, 1.13, -0.12], ["O", 0.22, 3.18, -0.87], ["Zr", -1.53, -2.99, -1.17]], "+4": [["O", -0.42, 0.53, -1.67], ["O", -0.23, -0.95, 1.52], ["O", 1.64, 0.82, -0.07], ["O", -0.79, 1.48, 0.78], ["O", 0.26, -1.76, -0.84], ["Zr", 1.72, -0.53, -1.87], ["Zr", -2.27, 0.03, 1.61], ["O", -2.57, -1.39, 0.05], ["O", 2.65, -1.52, -0.03], ["Zr", -1.62, 2.32, -1.19], ["Zr", 1.07, -2.69, 1.02], ["Zr", 1.0, 2.7, 1.1], ["O", 1.6, 1.17, 2.49], ["O", -3.13, 1.1, -0.14], ["O", 0.18, 3.21, -0.88], ["Zr", 3.23, -0.03, 1.5]], "+3": [["O", -0.04, -0.86, 1.7], ["O", -0.2, 0.73, -1.75], ["O", -0.67, 1.6, 0.81], ["O", 0.4, -1.69, -0.82], ["O", 1.82, 0.95, -0.05], ["O", -2.27, -1.2, 0.07], ["Zr", 1.82, -0.34, -1.8], ["Zr", -2.06, 0.16, 1.69], ["Zr", 1.2, -2.54, 1.09], ["Zr", -1.45, 2.4, -1.15], ["O", 2.77, -1.4, 0.03], ["Zr", 1.13, 2.76, 1.12], ["O", -3.0, 1.24, -0.1], ["O", 1.76, 1.28, 2.53], ["Zr", -1.39, -2.89, -1.15], ["O", 0.32, 3.37, -0.82]], "+2": [["O", -0.7, 1.6, 0.79], ["O", -0.15, -0.95, 1.68], ["O", -0.18, 0.74, -1.81], ["O", 0.32, -1.75, -0.87], ["O", 2.1, 1.09, -0.21], ["Zr", 1.75, -0.37, -1.83], ["Zr", -2.09, 0.06, 1.59], ["O", -2.55, -1.39, 0.07], ["Zr", 1.13, -2.58, 1.03], ["Zr", -1.48, 2.33, -1.2], ["O", 2.69, -1.42, -0.03], ["Zr", 1.1, 2.74, 1.05], ["O", 1.7, 1.21, 2.43], ["O", -3.02, 1.14, -0.16], ["O", 0.28, 3.34, -0.87], ["Zr", -1.44, -2.94, -1.18]], "+1": [["O", -0.05, -0.92, 1.73], ["O", -0.13, 0.79, -1.8], ["O", -0.62, 1.69, 0.82], ["O", 0.38, -1.76, -0.85], ["Zr", 1.76, -0.29, -1.74], ["Zr", -1.94, 0.11, 1.59], ["O", 2.22, 1.2, -0.17], ["O", -2.5, -1.37, 0.09], ["Zr", 1.2, -2.52, 1.06], ["Zr", -1.4, 2.38, -1.15], ["O", 2.75, -1.36, 0.03], ["O", -2.95, 1.2, -0.14], ["Zr", 1.17, 2.78, 1.07], ["O", 1.78, 1.26, 2.47], ["Zr", -1.38, -2.91, -1.14], ["O", 0.37, 3.39, -0.86]], "0": [["O", 0.28, -1.74, -0.94], ["O", -0.24, -0.98, 1.73], ["O", -0.71, 1.72, 0.76], ["O", -0.18, 0.81, -1.87], ["O", 2.08, 1.22, -0.25], ["Zr", 1.68, -0.3, -1.8], ["Zr", -2.02, 0.1, 1.51], ["Zr", 1.13, -2.42, 0.93], ["O", -2.6, -1.37, 0.01], ["Zr", -1.46, 2.37, -1.23], ["O", 2.81, -1.38, -0.12], ["Zr", 1.09, 2.8, 0.99], ["O", 1.65, 1.27, 2.4], ["O", -3.04, 1.21, -0.22], ["Zr", -1.46, -2.9, -1.21], ["Zr", 3.22, 0.12, 1.37]], "-1, not settled": [["O", -0.33, -1.07, 1.67], ["O", -0.86, 1.65, 0.78], ["O", 0.15, -1.83, -0.94], ["O", -0.23, 0.7, -1.93], ["O", 1.92, 1.07, -0.27], ["Zr", 1.55, -0.45, -1.87], ["Zr", -2.12, -0.04, 1.4], ["Zr", 1.02, -2.54, 0.89], ["Zr", -1.58, 2.16, -1.22], ["Zr", 0.95, 2.67, 0.96], ["O", 1.53, 1.14, 2.37], ["O", 2.71, -1.53, -0.15], ["O", -2.78, -1.54, -0.02], ["Zr", 3.09, -0.03, 1.34], ["O", 0.16, 3.27, -0.95], ["O", -3.25, 1.08, -0.26]], "-2": [["O", -0.79, -1.38, 1.08], ["O", 1.55, 0.9, -0.87], ["O", -1.36, 1.55, 0.19], ["O", 1.12, 0.99, 1.78], ["Zr", 0.52, 2.55, 0.34], ["Zr", -2.5, -0.19, 0.79], ["Zr", 1.0, -0.66, -2.34], ["O", -0.8, 0.46, -2.54], ["Zr", 0.59, -2.7, 0.21], ["Zr", 2.67, -0.23, 0.75], ["O", -0.14, -2.34, -1.78], ["O", 2.36, -1.75, -0.77], ["Zr", 0.07, -0.64, 2.99], ["O", 1.68, -1.74, 2.03], ["O", -1.69, 0.38, 2.71], ["Zr", -1.97, 2.01, -1.87]]}}}, "notes": {"on all the methods": ["Charges from +6 to −2 were calculated, in a supercell of 72 atoms whose images lie 9.6 Å apart. There, at one mean-value k-point, away from Γ, VASP relaxed 192 defect structures with PBEsol, and then, with r²SCAN, the best at each charge that the defect held. A relaxation stops, often at its first step in the second functional, once it is predicted to gain under 4 meV more in the first or 8 meV in the second (16 after its first step), and that gain is counted. One that runs out of steps may have up to 50 meV left. The size correction (after Kumagai and Oba) uses a static permittivity of 17 to 23 by axis. Of the structures in PBEsol, 108 began from random places, at charges of +6, +5, +4, +3, +2, +1, 0, −1 and −2, and two of these came to no usable end. Where PBEsol left other forms near the best there, the lowest few were relaxed in r²SCAN too. Last, twelve in PBEsol began from the best structure of a nearby charge. That stage found no clearly lower state that is counted. Since the first supercell's size can decide between close structures, one more of them, at a charge of +3, was relaxed in r²SCAN in a larger one too. No clearly lower state came of that. Afterwards the best structure was relaxed again in r²SCAN with another net moment: 2 μB at −2. Such starting structures were picked by the spins that a hybrid or a second code had found in a first pass, by close d orbitals, or by the next charge's new spin. That gave a lower state, in the first supercell by 0.18 eV at −2 (from 0 to 2 μB).", "Only its likeliest places and some random ones were calculated, so a lower one may have been missed.", "A guest that takes a host atom's site, and leaves that atom between the others, can count as this defect too, but the search often misses such forms. The values aren't compared with those of the two as separate defects, which may cost less.", "Only the nearest neighbours are listed, so longer bonds may be left out.", "Every value leaves out spin–orbit coupling, which in r²SCAN hardly changes the host's gap.", "The host was relaxed with its symmetry kept. On a coarser k-mesh that both codes took, VASP's gap with the supercell's PAW files differs from our DFT code's in HSE06 by +0.003 eV (+0.1%), and in DD-RSH-CAM by +0.014 eV (+0.2%).", "DD-RSH-CAM's share of exact exchange comes from the electronic permittivity in r²SCAN, and wasn't made self-consistent. Fitted to the screening in the random-phase approximation on r²SCAN's bands, its inverse range is 1.47 Å⁻¹.", "The search can still miss a lower structure. In 91 settled defects of a random sample, twelve further random starting structures at each charge that they held lowered the least energy at some Fermi level by over 0.1 eV in 11, in r²SCAN's first supercell. The median of those falls was 0.4 eV (17% of the gap), and the largest 1.9 eV. Counting unstable charges too, 27 of 424 states fell by over 0.1 eV. This record's values include no such further random structures.", "To scale any error here, 0.1 eV is 1.9% of this crystal's gap in HSE06. The tests and other runs of ours that the methods' notes cite mostly used earlier builds of the programs."], "on r²SCAN": ["Aligned by the mean electrostatic potential, HSE06's valence-band top lies 0.70 eV below r²SCAN's, and its conduction-band bottom 0.36 eV above r²SCAN's, whose gap is 4.15 eV with the supercell's settings. Unless it is said below, a deep level stays put while those edges move, so its depth changes by that edge's shift.", "With r²SCAN, VASP also relaxed the states that are stable or nearly so in a larger supercell, of 144 atoms whose images lie 12.5 Å apart, and corrected them likewise. That changed their energies by +0.01 eV at +6, 0.00 eV at +5, −0.06 eV at +4, −0.11 eV at +3, −0.02 eV at +2, −0.03 eV at +1, −0.04 eV at 0, −0.03 eV at −1 and 0.00 eV at −2. The results include those changes, while the structures and the relaxation that follows a capture are the first cell's. Any other charge takes the change of the nearest one that was repeated. Counting from the valence-band top, the first cell alone gave (+5/+4) at 0.47 eV; (+4/+3) at 1.17 eV; (+3/+2) at 2.29 eV; (+2/+1) at 3.54 eV; (+1/0) at 4.66 eV; (0/−1) at 4.82 eV; (−1/−2) at 5.15 eV.", "At a charge of +4, with two unpaired electrons and 90% of the atoms' spin on one Cr, it has 5 O at 1.80 to 1.96 Å. At a charge of +3, with three unpaired electrons and 92% of the atoms' spin on one Cr, it has 5 O at 1.90 to 2.05 Å. At a charge of +5, with one unpaired electron and 76% of the atoms' spin on one Cr, it has 5 O at 1.73 to 1.91 Å. At a charge of +2, with four unpaired electrons and 90% of the atoms' spin on one Cr, it has 4 O at 1.92 to 1.98 Å. At a charge of +1, with three unpaired electrons and 89% of the atoms' spin on one Cr, it has 4 O at 1.97 Å.", "At a charge of +3 the defect can capture an electron from the conduction-band bottom, which frees 2.83 eV. The atoms then move, by 2.8 amu^½ Å in mass-weighted distance, and give 1.35 eV to phonons, so the emission peaks at 1.48 eV. Of that relaxation, 0.30 eV is the correction for the cell's size, mostly for the ions' polarisation beyond it. The motion and its forces are only those within the cell. By the forces that set off that motion, the phonons' mean energy is 50 meV, and so the Huang–Rhys factor is 27. That makes the band 0.61 eV wide at half its height in the cold, and 0.71 eV at 300 K. The two states' parabolas cross 0.40 eV up, which is the classical barrier to capture without light. Any error in HSE06's gap passes into these energies. Stiff modes rule the phonons' mean energy, so the Huang–Rhys factor is a lower bound. This isn't the light of a transition within Cr's own d or f shells, which wasn't calculated. In our tests of an earlier version of this method in GaN, emission peaks were 0.15 to 0.9 eV too low, or 4 to 26% of its gap.", "Where Cr has a partly filled d or f shell, its levels are less sure, since r²SCAN misplaces such a shell. The spin isn't settled, since in the first supercell, with three unpaired electrons the charge of −1 lies only about 0.09 eV higher than with one. That near the conduction-band bottom, and at so high a charge, (−1/−2) may not lie in the gap at all, given the error of the correction for the cell's size. At a charge of +5 the correction for the cell's size is 3.5 eV. It takes the charge as a point, and hasn't been tested here at so high a charge, so what rests on that state is less sure than usual. The search stops at a charge of −2, though the defect may have room for more electrons. So a level may be missing, and the formation energy too high where the Fermi level is high.", "With the Fermi level less than 2.32 eV above the valence-band top its energy is below zero, so it would form until it had pushed the Fermi level back.", "At a charge of +6, where it isn't stable, the last carriers may be the band's own, which only so small a cell holds near the defect. The size correction reaches 4.8 eV in the first supercell, so the energy at a charge of +6, +5, +4 and +3 is less sure. The level (+5/+4) lies inside r²SCAN's own valence band, and would leave the gap if it moved with that edge to HSE06's. The level (−1/−2) lies inside r²SCAN's own conduction band, and would leave the gap if it moved with that edge to HSE06's. By this method, the last hole at a charge of +5 is bound hardly more deeply, if at all, than one that traps itself in the perfect crystal, which gains 0.38 eV with its self-interaction avoided. So it may belong or pass to the host, and that charge may not be stable. The charge 0 is stable by only 0.09 eV, which is within this method's error, so it may not be stable at all. Its structure at a charge of 0, −1 and −2 isn't described here, and may differ by bonds that are broken or made. HSE06 often makes so wide a gap too narrow, by a few tenths of an eV or, in the widest, by over 2 eV, so levels may lie further from one edge or both than is given, and one just inside the true gap may be missed. The edges' error also passes into the formation energies of charged states, and of those with a shallow or localised carrier.", "The chemical potentials rest on energies at 0 K in r²SCAN, by our DFT code, of the elements, the host and any competing phases, each relaxed within its symmetry and searched for lower magnetic states in small cells. Those phases were picked from lists of known and predicted crystals by earlier calculations and learned potentials' estimates, so one may have been missed. Unmeasured cells that seem to be only the host with a little of the guest weren't counted."], "on HSE06": ["Our DFT code then relaxed the perfect cell and eleven of the defect's structures in HSE06, on the same lattice. The perfect cell's atoms moved by up to 0.01 Å, which gained 0.04 eV, and the defect's structures were given the same moves beforehand. The valence-band top and the gap of 5.29 eV are HSE06's by our DFT code for the crystal's own cell, whose atoms were relaxed likewise, but on a k-mesh and with its symmetry kept. That widened the gap by 0.08 eV.", "At each structure's end our DFT code searched for a lower electronic state, with the net spin free. The atoms were held in that search, so it can miss a state that is lower only once they have moved. For the states that count it found none more than 0.03 eV lower.", "With r²SCAN, VASP also relaxed the states that are stable or nearly so in a larger supercell, of 144 atoms whose images lie 12.5 Å apart, and corrected them likewise. That changed their energies by +0.01 eV at +6, 0.00 eV at +5, −0.06 eV at +4, −0.11 eV at +3, −0.02 eV at +2, −0.03 eV at +1, −0.04 eV at 0, −0.03 eV at −1 and 0.00 eV at −2. HSE06 wasn't run in that cell, and its energies at those charges are given the same changes. Any other charge takes the change of the nearest one that was repeated.", "As the Fermi level rises through the gap, the defect's charge goes from +4 to +3, then +2, then +1, then 0, then −1. (+4/+3) lies 0.79 eV above the valence-band top and 4.50 eV below the conduction-band bottom. (+3/+2) lies 2.23 eV above the valence-band top and 3.06 eV below the conduction-band bottom. (+2/+1) lies 3.78 eV above the valence-band top and 1.51 eV below the conduction-band bottom. (+1/0) lies 4.83 eV above the valence-band top and 0.45 eV below the conduction-band bottom. (0/−1) lies 5.00 eV above the valence-band top and 0.29 eV below the conduction-band bottom.", "Counting from the valence-band top, the study from r²SCAN's energies, in HSE06's gap of 5.21 eV on r²SCAN's structure, has (+5/+4) at 0.41 eV; (+4/+3) at 1.12 eV; (+3/+2) at 2.37 eV; (+2/+1) at 3.54 eV; (+1/0) at 4.64 eV; (0/−1) at 4.83 eV; (−1/−2) at 5.17 eV.", "At a charge of +4, with two unpaired electrons and 88% of the atoms' spin on one Cr, it has 5 O at 1.78 to 1.96 Å. At a charge of +3, with three unpaired electrons and 86% of the atoms' spin on one Cr, it has 5 O at 1.90 to 2.04 Å. At a charge of +2, with four unpaired electrons and 84% of the atoms' spin on one Cr, it has 4 O at 1.93 to 1.97 Å. At a charge of +1, with three unpaired electrons and 86% of the atoms' spin on one Cr, it has 4 O at 1.98 Å. At a charge of 0, with two unpaired electrons and 73% of the atoms' spin on one Cr, it has 4 O at 2.00 Å.", "The defect's own relaxation in HSE06 gained 0.12 eV at +6, 0.10 eV at +5, 0.05 eV at +4, 0.03 eV at +3, 0.04 eV at +2, 0.04 eV at +1, 0.09 eV at 0, 0.15 eV at −1 and 0.06 eV at −2.", "At a charge of +3 the defect can capture an electron from the conduction-band bottom, which frees 3.06 eV. The atoms then move, by 2.8 amu^½ Å in mass-weighted distance, and give 1.56 eV to phonons, so the emission peaks at 1.49 eV. Of that relaxation, 0.29 eV is the correction for the cell's size, mostly for the ions' polarisation beyond it. The motion and its forces are only those within the cell. By the forces that set off that motion, the phonons' mean energy is 55 meV, and so the Huang–Rhys factor is 28. That makes the band 0.69 eV wide at half its height in the cold, and 0.78 eV at 300 K. The two states' parabolas cross 0.36 eV up, which is the classical barrier to capture without light. Any error in HSE06's gap passes into these energies. Stiff modes rule the phonons' mean energy, so the Huang–Rhys factor is a lower bound. This isn't the light of a transition within Cr's own d or f shells, which wasn't calculated. This hybrid's light, as it's calculated here, wasn't checked against measurement.", "Where Cr has a partly filled d or f shell, its levels are less sure, since its starting structures and spins come from semilocal functionals, and a hybrid too can misplace such a shell.", "The charge 0 is stable by only 0.08 eV, which is within this method's error, so it may not be stable at all. HSE06 often makes so wide a gap too narrow, by a few tenths of an eV or, in the widest, by over 2 eV, so levels may lie further from one edge or both than is given, and one just inside the true gap may be missed.", "The search was cut short on the side of more negative charges, so one that isn't counted may be stable near the conduction band."], "on DD-RSH-CAM": ["Our DFT code then relaxed the perfect cell and eleven of the defect's structures in DD-RSH-CAM, on the same lattice. The perfect cell's atoms moved by up to 0.06 Å, which gained 0.17 eV, and the defect's structures were given the same moves beforehand. The valence-band top and the gap of 6.33 eV are DD-RSH-CAM's by our DFT code for the crystal's own cell, whose atoms were relaxed likewise, but on a k-mesh and with its symmetry kept. That widened the gap by 0.17 eV. DD-RSH-CAM's share of exact exchange falls from 100% at short range to 21% at long range, which is the inverse of the crystal's electronic permittivity, and is half way between at 0.3 Å. Where a band edge is made of d levels whose shell isn't full, DD-RSH-CAM's gap can be far too wide: by 1 to 3 eV in the monoxides from MnO to NiO (Liu et al., 2020, J. Phys.: Condens. Matter 32, 015502). In our tests it is 0.7 eV too wide in TiO₂, whose shell is empty, and in LiCoO₂, whose cobalt has no moment, it is 6.5 eV where HSE06 gives 4.2.", "At each structure's end our DFT code searched for a lower electronic state, with the net spin free. The atoms were held in that search, so it can miss a state that is lower only once they have moved. At a charge of −2 the state that counts is that search's, with two unpaired electrons, and lies 1.34 eV below the state with no net spin from which the search began, which is part of its gain on relaxing.", "With r²SCAN, VASP also relaxed the states that are stable or nearly so in a larger supercell, of 144 atoms whose images lie 12.5 Å apart, and corrected them likewise. That changed their energies by +0.01 eV at +6, 0.00 eV at +5, −0.06 eV at +4, −0.11 eV at +3, −0.02 eV at +2, −0.03 eV at +1, −0.04 eV at 0, −0.03 eV at −1 and 0.00 eV at −2. DD-RSH-CAM wasn't run in that cell, and its energies at those charges are given the same changes. Any other charge takes the change of the nearest one that was repeated.", "As the Fermi level rises through the gap, the defect's charge goes from +4 to +3, then +2, then +1, then 0, then −1. (+4/+3) lies 0.85 eV above the valence-band top and 5.48 eV below the conduction-band bottom. (+3/+2) lies 2.82 eV above the valence-band top and 3.51 eV below the conduction-band bottom. (+2/+1) lies 4.83 eV above the valence-band top and 1.50 eV below the conduction-band bottom. (+1/0) lies 5.61 eV above the valence-band top and 0.72 eV below the conduction-band bottom. (0/−1) lies 5.74 eV above the valence-band top and 0.59 eV below the conduction-band bottom.", "Counting from the valence-band top, the study from r²SCAN's energies, in HSE06's gap of 5.2 eV, has (+5/+4) at 0.41 eV; (+4/+3) at 1.12 eV; (+3/+2) at 2.37 eV; (+2/+1) at 3.54 eV; (+1/0) at 4.64 eV; (0/−1) at 4.83 eV; (−1/−2) at 5.17 eV. That puts (+5/+4) 4.80 eV, (+4/+3) 4.09 eV, (+3/+2) 2.83 eV, (+2/+1) 1.67 eV, (+1/0) 0.56 eV, (0/−1) 0.38 eV and (−1/−2) 0.03 eV below HSE06's conduction-band bottom.", "At a charge of +4, with two unpaired electrons and 90% of the atoms' spin on one Cr, it has 5 O at 1.79 to 1.95 Å. At a charge of +3, with three unpaired electrons and 89% of the atoms' spin on one Cr, it has 5 O at 1.89 to 2.03 Å. At a charge of +2, with four unpaired electrons and 86% of the atoms' spin on one Cr, it has 4 O at 1.94 to 1.97 Å. At a charge of +1, with three unpaired electrons and 85% of the atoms' spin on one Cr, it has 4 O at 1.97 Å. At a charge of 0, with two unpaired electrons and 72% of the atoms' spin on one Cr, it has 4 O at 1.99 Å.", "The defect's own relaxation in DD-RSH-CAM gained 0.45 eV at +6, 0.36 eV at +5, 0.20 eV at +4, 0.13 eV at +3, 0.13 eV at +2, 0.12 eV at +1, 0.23 eV at 0, 0.33 eV at −1 and 1.44 eV at −2.", "At a charge of +3 the defect can capture an electron from the conduction-band bottom, which frees 3.51 eV. The atoms then move, by 2.9 amu^½ Å in mass-weighted distance, and give 1.69 eV to phonons, so the emission peaks at 1.82 eV. Of that relaxation, 0.30 eV is the correction for the cell's size, mostly for the ions' polarisation beyond it. The motion and its forces are only those within the cell. By the forces that set off that motion, the phonons' mean energy is 58 meV, and so the Huang–Rhys factor is 29. That makes the band 0.74 eV wide at half its height in the cold, and 0.82 eV at 300 K. The two states' parabolas cross 0.49 eV up, which is the classical barrier to capture without light. Any error in DD-RSH-CAM's gap passes into these energies. Stiff modes rule the phonons' mean energy, so the Huang–Rhys factor is a lower bound. This isn't the light of a transition within Cr's own d or f shells, which wasn't calculated. This hybrid's light, as it's calculated here, wasn't checked against measurement.", "Where Cr has a partly filled d or f shell, its levels are less sure, since its starting structures and spins come from semilocal functionals, and a hybrid too can misplace such a shell.", "The charge 0 is stable by only 0.06 eV, which is within this method's error, so it may not be stable at all.", "The search was cut short on the side of more negative charges, so one that isn't counted may be stable near the conduction band."]}, "run_times": ["HSE06 single point, with a search for lower states, in our DFT code, 2 runs (72 to 73 atoms): 295 to 345 s each on 8 vCPUs (AMD EPYC).", "HSE06 relaxation, with a search for lower states, in our DFT code, 12 runs (72 to 73 atoms): 188 to 3,303 s each on 8 vCPUs (AMD EPYC, Intel Xeon).", "HSE06 band edges of the host in our DFT code (12 atoms): 12 s on 16 vCPUs (AMD EPYC).", "HSE06 relaxation of the host's own cell in our DFT code (12 atoms): 41 s on 8 vCPUs (AMD EPYC).", "HSE06 band edges of the host in our DFT code (12 atoms): 31 s on 8 vCPUs (Intel Xeon).", "DD-RSH-CAM single point, with a search for lower states, in our DFT code, 2 runs (72 to 73 atoms): 439 to 810 s each on 8 vCPUs (AMD EPYC, Intel Xeon).", "DD-RSH-CAM relaxation, with a search for lower states, in our DFT code, 12 runs (72 to 73 atoms): 479 to 7,829 s each on 8 vCPUs (AMD EPYC, Intel Xeon).", "DD-RSH-CAM band edges of the host in our DFT code (12 atoms): 20 s on 16 vCPUs (AMD EPYC).", "DD-RSH-CAM relaxation of the host's own cell in our DFT code (12 atoms): 230 s on 8 vCPUs (Intel Xeon).", "DD-RSH-CAM band edges of the host in our DFT code (12 atoms): 51 s on 8 vCPUs (AMD EPYC).", "HSE06 single point of a reference in our DFT code (2 atoms): 29 s on 8 vCPUs (AMD EPYC).", "r²SCAN single point, with a search for lower states, in our DFT code, 9 runs (72 to 73 atoms): 36 to 254 s each on 8 vCPUs (AMD EPYC, Intel Xeon).", "r²SCAN single point of a reference in our DFT code (2 atoms): 8 s on 8 vCPUs (AMD EPYC)."]}